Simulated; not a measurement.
{"formula": "Nb2NiRuSn2", "space_group": "I-42d", "property": "piezoelectric response", "method": {"name": "r²SCAN, from the Berry phases and stresses of strained cells, the Born charges and the vibrations at Γ, at 0 K", "program": "dft", "known_error": "In our tests of r²SCAN on three crystals like wurtzite, d₃₃ was 2 to 20% from the measured one, and a soft crystal's coefficients, or those whose electrons' and atoms' parts largely cancel, can be much further off."}, "notes": ["The coefficients are the independent ones of one domain, in Voigt's notation, with x along a and y in the plane of a and b. e is for a held strain, and d for a free crystal. Both change sign in the inverted crystal.", "The values leave out spin–orbit coupling.", "The remaining notes are on the crystal's structure and ground state.", "In an intermetallic compound, boride, carbide or silicide of a transition metal, the gap in r²SCAN can be too wide as well as too narrow."], "structure": {"cell": {"a": 6.085, "c": 12.134}, "sites": [["Nb", "8d", 0.2532, 0.25, 0.125], ["Ni", "4a", 0, 0, 0], ["Ru", "4b", 0, 0, 0.5], ["Sn", "8d", 0.7626, 0.25, 0.125]], "relaxed_in": "r²SCAN", "starting_structure": "a calculated one from the Open Quantum Materials Database"}, "values": {"largest_longitudinal_e_C_per_m2": 1.31, "largest_longitudinal_d_pC_per_N": 9.3, "largest_shear_d_pC_per_N": 16.5, "size_of_hydrostatic_d_pC_per_N": 0.0, "largest_longitudinal_g_mV_m_per_N": 28.1, "largest_thickness_coupling_k2_percent": 2.1, "largest_shear_thickness_coupling_k2_percent": 5.6, "largest_clamped_film_e31f_C_per_m2": 1.41, "largest_harvesting_figure_GPa": 6.2, "e_C_per_m2": {"e14": 1.12, "e36": 1.16}, "d_pC_per_N": {"d14": 15.9, "d36": 16.5}, "elastic_constants_GPa": {"C11": 269, "C12": 112, "C13": 110, "C33": 268, "C44": 70.5, "C66": 70.1}}, "ground_state": {"method": "r²SCAN", "program": "dft", "energy_above_hull_meV_per_atom": 0, "magnetic_order": "none"}, "notes_on_the_results": {"notes": ["The longitudinal e is largest in size along (x, y, z) = (0.58, 0.58, 0.58), at +1.31 C/m². Of that, +0.52 comes from the electrons with the atoms held, and +0.79 from the atoms' shifts, to which the vibration at 234 cm⁻¹ (58% Ni, 15% Nb, 15% Ru and 12% Sn, by kinetic energy) gives +0.57.", "A plate's most nearly longitudinal thickness vibration has a coupling k² of up to 2.1%, with the plate's normal along (x, y, z) = (0.58, 0.58, 0.58). Along it, the static permittivity with the cell held is 35.4, and the stiffness against stretching is 257 GPa. A shear thickness vibration's k² is up to 5.6%, with the normal along (x, y, z) = (0.71, 0.00, 0.70). Its motion is along (x, y, z) = (0.00, 1.00, 0.00), with an e of 1.14 C/m² in size and a stiffness at zero field of 70.3 GPa. The static permittivity along that normal is 35.5.", "In a film that its substrate holds in the plane, the transverse coefficient e₃₁,f, which is the charge on its faces for a stretch in the plane, is up to 1.41 C/m² in size, with the film's normal along (x, y, z) = (0.44, 0.44, 0.79). With that normal, e₃₁,f is −1.41 C/m² for a stretch along (x, y, z) = (0.71, −0.71, 0.00), against −0.58 for one across that. Of the −1.41, −0.57 comes from the electrons with the atoms held, and −0.84 from the atoms' shifts, to which the vibration at 232 cm⁻¹ (43% Ru, 23% Nb, 18% Ni and 15% Sn, by kinetic energy) gives −0.81. The harvesting figure e₃₁,f²/ε is up to 6.2 GPa, with the normal along (x, y, z) = (0.44, 0.44, 0.78), where the film's relative permittivity is 36.7.", "In size, the largest longitudinal d is 9.3 pC/N, along (x, y, z) = (0.58, 0.58, 0.58). The largest voltage coefficient g of a plate with electrodes on its faces, which is d over the free crystal's permittivity, both along its normal, is 28.1 mV m/N, along (x, y, z) = (0.58, 0.58, 0.57). The largest shear coefficient of any cut is 16.5 pC/N in size, with the field along c, and the shear in the plane normal to the field. The crystal isn't polar, so an equal pressure on all sides gives no polarisation."]}, "run_times": {"this_property": ["r²SCAN DFPT Γ-point phonons, permittivity and Born charges with their ground state (12 atoms, 200 k-points, further k-points of its own for the field's response): 2.6 min on 16 vCPUs (AMD EPYC).", "r²SCAN single point with Berry-phase polarisation (12 atoms, 8×8×8 k-mesh): 38 s on 4 vCPUs (Intel Xeon).", "r²SCAN single point with Berry-phase polarisation, 4 runs (12 atoms, 8×8×8 k-mesh): 21 to 35 s each on 16 vCPUs (Intel Xeon), summing to 1.9 min.", "Together these used 75 vCPU-minutes."]}}